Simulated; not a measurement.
{"defect": "Sn in place of Zn", "passivant": "H", "place": "2.3 Å into the ZnO from interface 1, ZnO(11-20) under amorphous Al₂O₃", "stack": "amorphous Al₂O₃ on ZnO(11-20)", "series": ["H beside an impurity on one Zn site of ZnO (at Zn55) in a stack of amorphous Al₂O₃ on ZnO(11-20), by the impurity"], "model": "The clean cell has 253 atoms and is 11.2 × 10.4 Å in the plane. It repeats 13 Å of ZnO and 12 Å of amorphous Al₂O₃, with no vacuum. The periodic stack has 13 Å of ZnO(11-20), at its own lattice, and 12 Å of amorphous Al₂O₃, with two abrupt interfaces and no hydrogen. The glass was melted and quenched between the crystal's faces, with springs to keep the crystal whole, on the learned potential NEP89, and then annealed on the learned potential PET-MAD, while a restraint kept the layers from polarising along the normal. This one was chosen from 8 that r²SCAN relaxed, by their energies, gaps, built-in fields and odd coordinations. r²SCAN aged it by keeping whichever of 210 local disturbances lowered it without ordering the glass further, and relaxed its atoms and its period. One that lowered it by 0.3 eV, at rough settings, wasn't kept. It is one model of many possible local structures. The disorder of so small a cell leaves a built-in field of about 0.7 V/nm in the film, in HSE06, which shifts its levels with depth.", "method": "Plane-wave PAW DFT in our DFT code, with waves that fade out about a cutoff of 510 eV and end at 561, the one k-point (¼, ¼, ¼) and 0.01 eV of Gaussian smearing. The meta-GGA r²SCAN and the screened hybrid HSE06 each relaxed all the atoms, at a fixed lattice. The learned potential PET-MAD, which knows no charge, relaxed 54 starts of the bare defect and 138 with the passivant, and proposed their forms. Rough neutral single points, and then the relaxed states' orbitals, suggested which charges could be stable with the Fermi level between about 0.0 and 2.8 eV on HSE06's scale below. No charge past ±4 was tried, nor past ±2 in a cell that differs from the clean one only by an O atom or an added H. r²SCAN relaxed the likeliest forms, and any that were built by rule, with the charge +2, +1 or 0 when bare and +3, +2, +1 or 0 with the passivant. In each charge that the bare defect or the passivated one held, it also relaxed any new form among the lowest two that another learned potential found from those forms and 32 or more distortions. For the bare and the passivated defect that search had two rounds, whose starts and forms are counted together, repeats included. The second had more and other distortions, and handed up to twice as many forms to r²SCAN. In the end each charge's Gaussian was moved across the layers from the defect's centre, by its fitted dipole over that charge and by 4 Å at most. The dipole was fitted again there, and that correction is the one used unless it gave a lower energy. The forms were then ranked again. HSE06 relaxed the lowest of them, and further starts. Each charge's lowest state was then solved again with a free spin and a search for lower electronic states. A charge counts only if it stays at the defect, and its periodic images are removed by this study's own solution of Komsa and Pasquarello's model for layered dielectrics. The single points are only of the charges that HSE06 holds. So small a cell can't show a shallow level. A layer's band edges are calculated apart, in the same functional on a k-mesh, and lined up by the potential at its inner atoms. They are the bulk material's, and lack a thin layer's confinement, though a monolayer's are those of the lone sheet. A crystal's have r²SCAN's shift from spin–orbit coupling, which nothing else has, and a glass's lie in the tails of its bands. No energy has vibrations or temperature.", "known_errors": "Against 10 measured activation energies of H₂'s reaction with dangling bonds and of the H's loss, with zero-point terms, HSE06 was 0.35 eV off on average (16% of their size). That missed our marks, but beat predicting no change between like cases. The others' mean misses were: HISS 0.36 eV (17%), r²SCAN 0.39 eV (18%). At the Si and Ge of a channel, its barriers counted from H₂ in the gas were on average 0.33 eV too low (21%), and its energies to free an H atom 0.48 eV too high (18%). Some of the measured barriers count from H₂ dissolved in the oxide, which could move that first error by 0.1 eV (6%) either way. Those are all in Si, SiGe, SiC or SiO₂, and no other material's, passivant's or step's energy was checked. r²SCAN's anharmonic X–H stretches were on average 2.6% from 12 measured ones, some of them on free surfaces. That failed our check, as it did no better between like cases than predicting no change. Against 10 measured levels of dangling bonds at Si and SiC under SiO₂, HSE06 was 0.58 eV off on average (28% of the gap). That failed our check, as it did no better between like cases than predicting no change. On Si its +1/0 levels were on average 0.31 eV too low (28%), and its 0/−1 levels 0.13 eV too high (12%). On SiC those of a C adatom over a second-layer C, which may not be the measured centre, were 2.01 eV too high (62%). Against 46 measured levels of main-group defects in bulk crystals, placed in the middle of such stacks' channels, HSE06 gave a value for 43, and was 0.13 eV off on average (7% of the gap). That missed our marks, but beat predicting no change between like cases. Against 24 measured levels of transition metals placed likewise, HSE06 was 0.18 eV off on average (13% of the gap). That passed our check. Against 9 measured levels in insulators, which are less surely assigned, HSE06 gave a value for 7, and was 0.54 eV off on average (8% of the insulator's calculated gap), mostly too low. That missed our marks, but beat predicting no change between like cases. Against 36 measured valence offsets at insulators, HSE06 was 0.73 eV off on average (36% of their size), mostly too low. That missed our marks, but beat predicting no change between like cases. HSE06's isotropic hyperfine couplings were a median of 22% from 9 measured ones. That missed our marks, but beat predicting no change between like cases. This stack's HSE06 barrier for holes from ZnO into amorphous Al₂O₃, as a mean over its interfaces, is 0.93 eV (85%) under the median of 2 laboratories' measurements. A 4×4 k-mesh moved r²SCAN's formation energies of seven defects by up to 0.03 eV (about 1%) in a stack on Si that is 12 Å wide, and a Si vacancy's by 0.18 eV (about 5%) in one of 11 Å. The search for forms had one round unless the method says two, and it can miss a lower one, above all in a glass. After one round, a harder search put some charge over 0.1 eV lower in r²SCAN in 18 of 70 random defects, by 0.55 eV on average (19% of those formation energies) and up to 1.3. After two, a third round did so in 8 of 50 others, by 0.47 eV on average (23% of those formation energies) and up to 1.0. A state with fewer than two unpaired electrons had our DFT code's light search for lower electronic states, and its standard one lowered none of 180 such states. In 139 defects, VASP's r²SCAN levels on the same structures differed by 0.02 eV on average (0.8% of the first layer's HSE06 gap). In 73 cases drawn at random, a wider search from another seed found a passivated form over 0.1 eV lower in r²SCAN for 21, by up to 3.44 eV (74% of its binding energy). In 69 cases, VASP's r²SCAN binding energy on the same structures differed by 0.03 eV on average (0.5%).", "notes": ["The lone interstitial: In HSE06's charge +1 it brings the new bond O79–H254.", "In HSE06 the valence band of amorphous Al₂O₃ reaches into the gap of ZnO, to 0.26 eV, so a level or a Fermi level under that lies in that band.", "Bare: At a level outside the gap of ZnO, one of the two charges would in time give its carrier to those bands. It stays at the defect here, since this thin cell's gap is wider or its own atoms hold it.", "With the passivant: In charge +2 and +1 the atoms ended in different forms in HSE06 and r²SCAN, so part of their difference is one of structure."], "conventions": "Edges, levels and orbitals count from each functional's own valence edge of ZnO, where that layer comes nearest to the bare defect, though a lone interstitial inside that layer counts from the edge at its own place. A built-in field makes that edge vary with depth, which moves any energy that changes the charge. A binding energy is what it takes to remove the passivant, and a reaction energy is negative where passivation gives energy off. An energy at an edge or at mid-gap has the Fermi level there in ZnO, and each defect in its lowest held charge. Atoms keep their numbers in the clean stack, added ones follow those, and z runs across the layers. Each near atom is at its periodic image nearest the defect, so a bond may cross the cell's edge. An IAO charge is an atom's charge in our DFT code's intrinsic atomic orbitals.", "band_edges_eV": {"HSE06": {"ZnO": {"valence": 0.0, "conduction": 2.52}, "amorphous Al₂O₃": {"valence": 0.26, "conduction": 5.7}}, "HISS": {"ZnO": {"valence": 0.0, "conduction": 3.44}, "amorphous Al₂O₃": {"valence": 0.17, "conduction": 6.68}}, "TASK": {"ZnO": {"valence": 0.0, "conduction": 2.21}, "amorphous Al₂O₃": {"valence": 0.05, "conduction": 6.17}}, "r²SCAN": {"ZnO": {"valence": 0.0, "conduction": 1.24}, "amorphous Al₂O₃": {"valence": 0.14, "conduction": 4.52}}, "G₀W₀ from HSE06, in the bulk crystal, on HSE06's scale, with no like correction to the defect's levels": {"known_error": "G₀W₀'s edges aren't shown to be better than the hybrids'. It has no vertex terms or vibrations, its gap of Si is 1.41 eV, or 26% over the 1.12 measured at room temperature, and a start from r²SCAN made seven crystals' gaps 6 to 15% narrower.", "ZnO": {"valence": -1.18, "conduction": 2.63}}}, "binding_energy_eV": {"against a free H atom": {"with both in charge +2": {"HSE06": 1.78, "HISS": 1.61}, "with both in charge +1": {"HSE06": 2.31, "HISS": 2.38}, "at the valence edge": {"HSE06": 3.96, "HISS": 4.48, "r²SCAN": 3.06}, "at mid-gap": {"HSE06": 2.69, "HISS": 2.76, "r²SCAN": 2.44}, "at the conduction edge": {"HSE06": 2.22, "HISS": 1.94, "r²SCAN": 1.82}}, "against interstitial H, as found at one place 5.5 Å into the ZnO": {"at the valence edge, where HSE06 gives that the charge +1": {"HSE06": 0.03, "r²SCAN": 0.06}, "at mid-gap, where HSE06 gives that the charge +1": {"HSE06": 0.03, "r²SCAN": 0.06}, "at the conduction edge, where HSE06 gives that the charge +1": {"HSE06": 0.82, "r²SCAN": 0.06}}}, "reaction_energy_at_mid-gap_eV": {"exchanging atoms with H₂ molecules": {"r²SCAN": -0.1}}, "effect on the gap of ZnO": {"bare, it has the charge +2 across the gap, as a fixed charge or an ionised donor; with the passivant, it has a deep level in the gap": ["HSE06"], "bare, it has the charge +2 across the gap, as a fixed charge or an ionised donor; with the passivant, it has the charge +3 across the gap, as a fixed charge or an ionised donor": ["r²SCAN"]}, "agreement_of_the_functionals": {"spread_of_the_binding_energy_at_mid-gap": "0.32 eV, or 12% of HSE06's binding energy", "all_give_the_reaction_with_the_elements_one_sign": true}, "bare_at_mid-gap_in_HSE06": [{"charge": "+2", "net_spin_moment_mu_B": 0, "atoms": [{"atom": "Sn254", "bonds_angstrom": {"O250": 1.91, "O109": 1.963, "O104": 1.982, "O83": 1.982}, "bond_angles_degrees": [101.2, 105.5, 108.1, 110.0, 112.2, 118.6], "iao_charge": 1.62}, {"atom": "Al150", "bonds_angstrom": {"O206": 1.716, "O241": 1.772, "O128": 1.802, "O224": 1.844}, "bond_angles_degrees": [98.0, 100.7, 101.6, 111.5, 119.2, 122.5], "iao_charge": 1.28, "iao_charge_in_the_clean_stack": 1.22}, {"atom": "O250", "bonds_angstrom": {"Sn254": 1.91, "Zn61": 1.932, "Zn60": 1.956}, "bond_angles_degrees": [112.4, 117.2, 123.2], "iao_charge": -1.11, "iao_charge_in_the_clean_stack": -1.24}, {"atom": "Al176", "bonds_angstrom": {"O218": 1.737, "O241": 1.753, "O240": 1.762, "O238": 1.819}, "bond_angles_degrees": [91.2, 96.3, 101.0, 106.0, 113.9, 147.9], "iao_charge": 1.24, "iao_charge_in_the_clean_stack": 1.25}, {"atom": "O207", "bonds_angstrom": {"Al170": 1.763, "Al175": 1.868, "Al142": 1.879}, "bond_angles_degrees": [95.4, 96.3, 163.0], "iao_charge": -0.9, "iao_charge_in_the_clean_stack": -0.88}], "new_bonds_angstrom": {"O83–Sn254": 1.98, "O104–Sn254": 1.98, "O109–Sn254": 1.96, "Al150–O224": 1.84, "O250–Sn254": 1.91}, "broken_bonds_angstrom": {"Al150–O250": 2.9, "Al176–O207": 2.62}, "largest_move_of_a_host_atom_angstrom": {"within 5 Å": 0.84, "beyond": 0.23}, "included_correction_for_periodic_images_eV": 0.44}], "passivated_in_HSE06": [{"charge": "+3", "net_spin_moment_mu_B": 0, "atoms": [{"atom": "Sn254", "bonds_angstrom": {"O250": 1.933, "O109": 1.962, "O104": 1.979, "O83": 1.981}, "bond_angles_degrees": [95.2, 106.9, 107.5, 109.2, 113.1, 122.8], "iao_charge": 1.64}, {"atom": "H255", "bonds_angstrom": {"O110": 0.968}, "iao_charge": 0.34}, {"atom": "Zn61", "bonds_angstrom": {"O250": 1.926, "O194": 1.936, "O206": 1.98, "O252": 2.011}, "bond_angles_degrees": [99.2, 102.3, 107.0, 111.3, 116.2, 119.1], "iao_charge": 1.53, "iao_charge_in_the_clean_stack": 1.5}, {"atom": "O110", "bonds_angstrom": {"H255": 0.968, "Zn53": 2.028, "Zn47": 2.032, "Zn52": 2.056}, "bond_angles_degrees": [93.2, 96.5, 108.0, 116.7, 119.4, 121.0], "iao_charge": -1.13, "iao_charge_in_the_clean_stack": -1.44}, {"atom": "Al150", "bonds_angstrom": {"O241": 1.761, "O206": 1.767, "O128": 1.793, "O224": 1.799}, "bond_angles_degrees": [100.6, 101.8, 104.5, 106.9, 118.7, 121.7], "iao_charge_in_the_clean_stack": 1.22}, {"atom": "O250", "bonds_angstrom": {"Zn61": 1.926, "Sn254": 1.933, "Zn60": 1.999}, "bond_angles_degrees": [112.3, 114.8, 128.8], "iao_charge": -1.11, "iao_charge_in_the_clean_stack": -1.24}, {"atom": "Al176", "bonds_angstrom": {"O218": 1.734, "O240": 1.758, "O241": 1.759, "O238": 1.815}, "bond_angles_degrees": [91.7, 96.7, 101.2, 105.5, 115.0, 146.6], "iao_charge": 1.24, "iao_charge_in_the_clean_stack": 1.25}, {"atom": "O207", "bonds_angstrom": {"Al175": 1.87, "Al142": 1.883}, "bond_angles_degrees": [95.5, 95.9, 163.2], "iao_charge": -0.89, "iao_charge_in_the_clean_stack": -0.88}], "new_bonds_angstrom": {"Zn61–O206": 1.98, "O83–Sn254": 1.98, "O104–Sn254": 1.98, "O109–Sn254": 1.96, "O110–H255": 0.97, "Al150–O224": 1.8, "Al154–O180": 2.17, "O250–Sn254": 1.93}, "broken_bonds_angstrom": {"Zn61–O110": 3.01, "Al150–O250": 3.24, "Al176–O207": 2.65}, "largest_move_of_a_host_atom_angstrom": {"within 5 Å": 0.91, "beyond": 0.26}, "included_correction_for_periodic_images_eV": 0.97, "near_atoms_angstrom": {"O250": [-0.15, -0.47, 1.0], "Sn254": [-1.49, 0.33, -0.15], "H255": [1.54, -0.3, 0.23], "O83": [-0.65, -0.24, -1.84], "O110": [2.26, -0.41], "Zn47": [0.37, -2.0], "Zn61": [1.05, 0.39, 2.23], "O104": [-1.46, 2.31, -0.12], "Zn60": [-2.38, 1.47], "O252": [1.32, 2.27, 1.57], "Zn52": [2.27, -2.47, -0.16], "O109": [-3.36, -0.28, -0.18], "Zn41": [-0.56, 3.02, -1.87], "O96": [1.28, -2.91, -1.77], "O203": [1.37, -2.97, 1.64], "O128": [-2.66, -0.53, 2.56], "O194": [2.6, -0.72, 2.58], "O206": [0.0, 0.19, 3.89], "O241": [-1.82, 2.06, 2.81], "Al150": [-1.72, 0.53, 3.66], "Zn53": [4.13, 0.26, -0.04], "Zn63": [-4.3, 0.25, 1.65], "O238": [-4.2, 2.22, 1.4], "Al176": [-3.36, 2.92, 2.85], "O224": [-2.84, 0.7, 5.05], "O240": [-2.95, 4.63, 2.72], "O218": [-4.79, 3.28, 3.76], "Al142": [-2.24, 1.97, 6.37], "O207": [-2.96, 3.42, 5.42], "Al170": [-1.63, 4.52, 5.73], "Al175": [-4.12, 4.73, 4.76]}}, {"charge": "+2", "net_spin_moment_mu_B": 1, "atoms": [{"atom": "Sn254", "bonds_angstrom": {"O250": 2.008, "O83": 2.046, "O109": 2.081, "O104": 2.099}, "bond_angles_degrees": [90.1, 105.6, 106.5, 113.1, 114.8, 122.1]}, {"atom": "H255", "bonds_angstrom": {"O110": 0.978}, "iao_charge": 0.33}, {"atom": "Zn61", "bonds_angstrom": {"O250": 1.907, "O194": 1.945, "O206": 1.994, "O252": 2.023}, "bond_angles_degrees": [101.3, 102.7, 108.7, 110.2, 114.6, 118.1], "iao_charge": 1.52, "iao_charge_in_the_clean_stack": 1.5}, {"atom": "O110", "bonds_angstrom": {"H255": 0.978, "Zn53": 2.018, "Zn47": 2.033, "Zn52": 2.048}, "bond_angles_degrees": [90.8, 93.9, 108.0, 117.3, 119.3, 125.3], "iao_charge": -1.14, "iao_charge_in_the_clean_stack": -1.44}, {"atom": "Al150", "bonds_angstrom": {"O241": 1.758, "O206": 1.77, "O128": 1.784, "O224": 1.807}, "bond_angles_degrees": [101.6, 102.2, 104.5, 106.7, 118.4, 121.1], "iao_charge_in_the_clean_stack": 1.22}, {"atom": "O250", "bonds_angstrom": {"Zn61": 1.907, "Zn60": 1.968, "Sn254": 2.008}, "bond_angles_degrees": [113.3, 114.2, 123.9], "iao_charge": -1.12, "iao_charge_in_the_clean_stack": -1.24}, {"atom": "Al176", "bonds_angstrom": {"O218": 1.735, "O241": 1.754, "O238": 1.804}, "bond_angles_degrees": [91.4, 97.9, 103.1, 105.0, 116.7, 143.5], "iao_charge": 1.23, "iao_charge_in_the_clean_stack": 1.25}, {"atom": "O207", "bonds_angstrom": {"Al170": 1.756, "Al142": 1.866, "Al175": 1.868}, "bond_angles_degrees": [95.3, 96.9, 164.5], "iao_charge": -0.9, "iao_charge_in_the_clean_stack": -0.88}], "new_bonds_angstrom": {"Zn61–O206": 1.99, "O83–Sn254": 2.05, "O104–Sn254": 2.1, "O109–Sn254": 2.08, "O110–H255": 0.98, "Al150–O224": 1.81, "O250–Sn254": 2.01}, "broken_bonds_angstrom": {"Zn61–O110": 2.99, "Al150–O250": 3.36, "Al176–O207": 2.72}, "largest_move_of_a_host_atom_angstrom": {"within 5 Å": 0.91, "beyond": 0.3}, "hirshfeld_spins": {"Sn254": 0.27, "O109": 0.12, "O104": 0.12, "O250": 0.08}, "hyperfine_couplings_MHz": [{"atom": "Sn254", "isotope": "Sn-119", "isotropic": -13536.6, "principal_values": [-13607.1, -13515.3, -13487.3]}, {"atom": "O104", "isotope": "O-17", "isotropic": -188.4, "principal_values": [-225.3, -170.2, -169.6]}, {"atom": "O109", "isotope": "O-17", "isotropic": -171.9, "principal_values": [-210.4, -152.8, -152.5]}, {"atom": "O250", "isotope": "O-17", "isotropic": -118.0, "principal_values": [-144.8, -104.7, -104.4]}], "localised_orbitals": [{"eV": 1.67, "spin": "up", "filling": 1.0, "share_on_the_near_atoms": 0.73, "largest_shares": {"Sn254": 0.26, "O104": 0.12, "O109": 0.12, "O250": 0.08}}], "included_correction_for_periodic_images_eV": 0.46}, {"charge": "+1", "net_spin_moment_mu_B": 0, "atoms": [{"atom": "Sn254", "bonds_angstrom": {"O250": 2.056, "O83": 2.11, "O109": 2.15}, "bond_angles_degrees": [87.0, 100.6, 113.1], "iao_charge": 0.82}, {"atom": "H255", "bonds_angstrom": {"O110": 0.984}, "iao_charge": 0.33}, {"atom": "Zn61", "bonds_angstrom": {"O250": 1.904, "O194": 1.964, "O206": 1.999, "O252": 2.044}, "bond_angles_degrees": [100.3, 105.6, 110.7, 112.1, 112.3, 114.9], "iao_charge": 1.51, "iao_charge_in_the_clean_stack": 1.5}, {"atom": "O110", "bonds_angstrom": {"H255": 0.984, "Zn53": 2.012, "Zn47": 2.036, "Zn52": 2.051}, "bond_angles_degrees": [88.2, 92.8, 107.8, 118.4, 118.7, 128.2], "iao_charge": -1.15, "iao_charge_in_the_clean_stack": -1.44}, {"atom": "Al150", "bonds_angstrom": {"O241": 1.753, "O206": 1.772, "O128": 1.773, "O224": 1.815}, "bond_angles_degrees": [101.2, 103.3, 105.1, 106.8, 118.3, 120.4], "iao_charge_in_the_clean_stack": 1.22}, {"atom": "O250", "bonds_angstrom": {"Zn61": 1.904, "Zn60": 1.95, "Sn254": 2.056}, "bond_angles_degrees": [114.9, 116.4, 119.5], "iao_charge": -1.15, "iao_charge_in_the_clean_stack": -1.24}, {"atom": "Al176", "bonds_angstrom": {"O218": 1.739, "O241": 1.749, "O240": 1.764, "O238": 1.799}, "bond_angles_degrees": [90.8, 98.8, 104.4, 104.8, 119.7, 140.2], "iao_charge": 1.23, "iao_charge_in_the_clean_stack": 1.25}, {"atom": "O207", "bonds_angstrom": {"Al170": 1.752, "Al142": 1.853, "Al175": 1.869}, "bond_angles_degrees": [95.2, 97.1, 166.2], "iao_charge": -0.9, "iao_charge_in_the_clean_stack": -0.88}], "new_bonds_angstrom": {"Zn56–O104": 2.11, "Zn61–O206": 2.0, "O83–Sn254": 2.11, "O109–Sn254": 2.15, "O110–H255": 0.98, "Al150–O224": 1.81, "O250–Sn254": 2.06}, "broken_bonds_angstrom": {"Zn61–O110": 2.96, "Al150–O250": 3.44, "Al176–O207": 2.81}, "largest_move_of_a_host_atom_angstrom": {"within 5 Å": 0.92, "beyond": 0.36}, "localised_orbitals": [{"eV": 1.09, "spin": "both", "filling": 1.0, "share_on_the_near_atoms": 0.79, "largest_shares": {"Sn254": 0.31, "O104": 0.17, "O109": 0.1, "O250": 0.09}}], "included_correction_for_periodic_images_eV": 0.13}], "hydrogen's_vibrations_in_r²SCAN": {"charge": "+3", "stretches_with_only_that_bond's_atoms_moving_per_cm": [{"bond": "O110–H255", "length_angstrom": 0.973, "with_H": {"harmonic": 3543, "anharmonic_fundamental": 3304}, "with_D": {"harmonic": 2580, "anharmonic_fundamental": 2453}}], "harmonic_modes_of_its_H_with_all_other_atoms_held_per_cm": [737, 900, 3447], "their_zero_point_energy_eV": {"H": 0.315, "D": 0.223}}, "higher_forms_with_the_passivant": {"charge +3": {"r²SCAN": [{"eV_higher": 0.17, "net_spin_moment_mu_B": 0, "new_bonds_angstrom": {"Zn59–O212": 2.09, "Zn59–O236": 2.26, "O83–Sn254": 1.99, "O104–Sn254": 1.97, "O109–Sn254": 1.98, "Al134–O195": 1.81, "Al150–O224": 1.85, "Al154–O180": 2.08, "Al170–O185": 1.97, "O250–Sn254": 1.93, "O252–H255": 0.98}, "broken_bonds_angstrom": {"Zn59–O104": 3.38, "Al134–O252": 3.13, "Al150–O250": 2.87, "Al159–O185": 2.56, "Al176–O207": 2.61}}, {"eV_higher": 0.34, "net_spin_moment_mu_B": 0, "new_bonds_angstrom": {"O83–Sn254": 1.98, "O104–Sn254": 2.01, "O109–Sn254": 1.97, "Al150–O224": 1.82, "Al154–O180": 2.13, "O241–H255": 1.02, "O250–Sn254": 1.92}, "broken_bonds_angstrom": {"Al150–O250": 2.92, "Al176–O207": 2.68}}, {"eV_higher": 0.53, "net_spin_moment_mu_B": 0, "new_bonds_angstrom": {"O83–Sn254": 1.95, "O104–Sn254": 1.97, "O109–Sn254": 1.97, "Al150–O224": 1.79, "Al154–O180": 2.17, "O250–Sn254": 2.02, "O250–H255": 1.02}, "broken_bonds_angstrom": {"Al150–O250": 3.03, "Al176–O207": 2.75}}, {"eV_higher": 0.57, "net_spin_moment_mu_B": 0, "new_bonds_angstrom": {"O83–Sn254": 1.96, "O104–Sn254": 1.98, "O109–Sn254": 1.99, "O128–H255": 1.04, "Al150–O224": 1.79, "O250–Sn254": 1.96}, "broken_bonds_angstrom": {"Al150–O250": 3.0, "Al176–O207": 2.71}}, {"eV_higher": 0.61, "net_spin_moment_mu_B": 0, "new_bonds_angstrom": {"Zn59–O212": 2.07, "O83–Sn254": 1.99, "O100–Sn254": 2.19, "O104–Sn254": 2.17, "O104–H255": 0.97, "O109–Sn254": 1.98, "Al150–O224": 1.85, "Al154–O180": 2.02, "O250–Sn254": 1.93}, "broken_bonds_angstrom": {"Zn56–O100": 2.86, "Zn59–O104": 3.43, "Al150–O250": 2.7, "Al176–O207": 2.73}}, {"eV_higher": 0.68, "net_spin_moment_mu_B": 0, "new_bonds_angstrom": {"Zn63–O113": 2.0, "O83–Sn254": 1.97, "O104–Sn254": 1.97, "O109–Sn254": 2.04, "O109–H255": 0.97, "Al150–O224": 1.87, "Al170–O185": 2.02, "Al178–O215": 1.99, "O250–Sn254": 1.91}, "broken_bonds_angstrom": {"Zn63–O109": 3.0, "Al140–O215": 2.75, "Al150–O250": 2.75, "Al159–O185": 2.65}}]}, "charge +2": {"HSE06": [{"eV_higher": 0.57, "net_spin_moment_mu_B": 1, "new_bonds_angstrom": {"Zn59–O212": 2.1, "O83–Sn254": 2.05, "O104–Sn254": 2.3, "O104–H255": 0.97, "O109–Sn254": 2.06, "Al150–O224": 1.84, "Al154–O180": 2.09, "O250–Sn254": 1.95}, "broken_bonds_angstrom": {"Zn59–O104": 3.22, "Al150–O250": 2.96, "Al176–O207": 2.77}}], "r²SCAN": [{"eV_higher": 0.44, "net_spin_moment_mu_B": 1, "new_bonds_angstrom": {"O83–Sn254": 2.05, "O100–Sn254": 2.22, "O104–H255": 0.99, "O109–Sn254": 2.05, "Al150–O224": 1.85, "Al154–O180": 2.11, "O250–Sn254": 1.96}, "broken_bonds_angstrom": {"Zn56–O100": 2.33, "Al150–O250": 2.87, "Al176–O207": 2.77}}, {"eV_higher": 1.37, "net_spin_moment_mu_B": 1, "new_bonds_angstrom": {"Zn47–H255": 1.78, "O83–Sn254": 2.0, "O104–Sn254": 2.01, "O109–Sn254": 1.99, "Al150–O224": 1.85, "Al154–O180": 2.25, "O250–Sn254": 1.93}, "broken_bonds_angstrom": {"Al150–O250": 2.88, "Al176–O207": 2.71}}]}, "charge +1": {"HSE06": [{"eV_higher": 0.2, "net_spin_moment_mu_B": 0, "new_bonds_angstrom": {"Zn56–O104": 2.07, "Zn59–O212": 2.16, "O83–Sn254": 2.09, "O104–H255": 0.96, "O109–Sn254": 2.11, "Al150–O224": 1.85, "Al154–O180": 2.06, "O250–Sn254": 1.98}, "broken_bonds_angstrom": {"Zn59–O104": 3.07, "Al150–O250": 3.08, "Al176–O207": 2.85}}, {"eV_higher": 0.27, "net_spin_moment_mu_B": 0, "new_bonds_angstrom": {"Zn56–O104": 2.22, "O83–Sn254": 2.07, "O104–H255": 0.99, "O109–Sn254": 2.08, "Al150–O224": 1.85, "Al154–O180": 2.12, "O250–Sn254": 1.96, "Sn254–H255": 2.02}, "broken_bonds_angstrom": {"Al150–O250": 3.09, "Al176–O207": 2.8}}], "r²SCAN": [{"eV_higher": 0.04, "net_spin_moment_mu_B": 0, "new_bonds_angstrom": {"Zn56–O104": 2.22, "O83–Sn254": 2.08, "O104–H255": 1.0, "O109–Sn254": 2.09, "Al150–O224": 1.86, "Al154–O180": 2.14, "O250–Sn254": 1.97, "Sn254–H255": 2.01}, "broken_bonds_angstrom": {"Al150–O250": 3.1, "Al176–O207": 2.83}}, {"eV_higher": 0.18, "net_spin_moment_mu_B": 0, "new_bonds_angstrom": {"Zn59–O212": 2.18, "O83–Sn254": 2.13, "O104–H255": 0.99, "O109–Sn254": 2.16, "Al150–O224": 1.85, "Al154–O180": 2.13, "O250–Sn254": 2.01}, "broken_bonds_angstrom": {"Zn59–O104": 2.83, "Al150–O250": 3.01, "Al176–O207": 2.85}}, {"eV_higher": 0.29, "net_spin_moment_mu_B": 0, "new_bonds_angstrom": {"Zn56–O104": 2.08, "Zn59–O212": 2.09, "O83–Sn254": 2.07, "O104–H255": 0.96, "O109–Sn254": 2.1, "Al154–O180": 2.02, "O250–Sn254": 2.1}, "broken_bonds_angstrom": {"Zn59–O104": 3.06, "Al176–O207": 2.75}}, {"eV_higher": 0.41, "net_spin_moment_mu_B": 0, "new_bonds_angstrom": {"Zn49–Sn254": 2.76, "O83–Sn254": 2.1, "O104–Sn254": 2.3, "O104–H255": 0.97, "O109–Sn254": 2.18, "Al150–O224": 1.86, "Al154–O180": 2.16, "O250–Sn254": 2.0}, "broken_bonds_angstrom": {"Zn49–O104": 2.8, "Al150–O250": 2.95, "Al176–O207": 2.8}}, {"eV_higher": 0.46, "net_spin_moment_mu_B": 0, "new_bonds_angstrom": {"Zn47–H255": 1.91, "O83–Sn254": 2.04, "O104–Sn254": 2.07, "O109–Sn254": 2.04, "Al150–O224": 1.87, "O250–Sn254": 1.97, "Sn254–H255": 1.8}, "broken_bonds_angstrom": {"Al150–O250": 2.78, "Al176–O207": 2.76}}]}}, "charges_tried_and_not_held_with_the_passivant": {"r²SCAN": {"0": "an electron lay in the stack's own empty states, wholly or in part"}}, "run_times": ["r²SCAN relaxation in our DFT code, 25 runs (253 to 254 atoms): 65 to 318 s each on 16 vCPUs (AMD EPYC, AMD EPYC 9755, Intel Xeon).", "search of the defect's forms with the learned potential PET-MAD, 6 runs (253 to 254 atoms): 270 to 797 s each on 16 vCPUs (AMD EPYC, Intel Xeon).", "r²SCAN single point with a search for lower states in our DFT code, 4 runs (253 to 254 atoms): 106 to 646 s each on 16 vCPUs (AMD EPYC, Intel Xeon).", "r²SCAN rough single points on the proposed forms in our DFT code, 16 runs (253 to 254 atoms): 77 to 261 s each on 16 vCPUs (AMD EPYC, AMD EPYC 9755, AMD EPYC 9R45, Intel Xeon, Intel Xeon 6975P-C).", "r²SCAN relaxation in our DFT code, 52 runs (253 to 254 atoms): 10 to 24 s each on one H100.", "relaxations with a learned potential, and not DFT, 17 runs (253 to 254 atoms): 5 to 22 s each on one shared H100.", "r²SCAN single point with a search for lower states in our DFT code, 6 runs (253 to 254 atoms): 11 to 18 s each on one H100.", "HSE06 relaxation in our DFT code, 6 runs (253 to 254 atoms): 237 to 936 s each on 16 vCPUs (AMD EPYC, Intel Xeon, Intel Xeon 6975P-C).", "HSE06 single point with a search for lower states in our DFT code (253 atoms): 45 s on one H200.", "HSE06 relaxation in our DFT code, 14 runs (253 to 254 atoms): 15 to 32 s each on one H100.", "HSE06 single point with a search for lower states in our DFT code, 9 runs (253 to 254 atoms): 34 to 57 s each on one H100.", "HISS single point with a search for lower states in our DFT code, 6 runs (253 to 254 atoms): 46 to 51 s each on one H100.", "HISS single point with a search for lower states in our DFT code (253 atoms): 56 s on one H200.", "TASK single point with a search for lower states in our DFT code, 6 runs (253 to 254 atoms): 11 to 15 s each on one H100.", "TASK single point with a search for lower states in our DFT code (253 atoms): 144 s on 16 vCPUs (AMD EPYC).", "r²SCAN displacements of hydrogen in our DFT code (254 atoms): 827 s on 16 vCPUs (AMD EPYC 9755).", "HSE06 single point with a search for lower states in our DFT code, 3 runs (254 atoms): 649 to 1,034 s each on 32 vCPUs (AMD EPYC, AMD EPYC 9755)."]}